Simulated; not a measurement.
{"formula": "Ti4Ga3", "space_group": "P6_3/m", "property": "optical response and colour of a metal", "method": {"name": "r²SCAN", "program": "dft", "known_error": "In our tests on 21 metals, its reflectance near 633 nm missed the measured one by 4 percentage points in the median, but by 19 to 28 in copper, TiN and AuAl₂, and in an earlier test by 38 in VN."}, "notes": ["The spectrum is that of independent particles, without local fields or spin–orbit coupling. The free electrons' damping isn't calculated, but taken as 0.1 eV. The transitions between bands are smeared by 0.1 eV, and their lifetimes, which would smooth peaks and dips, are left out.", "A reflectance is a flat surface's at normal incidence, and the colour is that of its mirror reflection in daylight. They and ε are means over polarisations. The film is free-standing and has that mean ε, and the sunlight is AM1.5G. The sphere is far smaller than the wavelength, and a value for a range is a mean over photon energy. The dip is the lowest clear local minimum from 390 to 750 nm, and its place is only rough.", "The lowest plasmon is taken as the first energy at which ε₁ rises through zero with an ε₂ under 2, or under 5 if that zero is sharp. The strongest peak of energy loss can lie far higher. Over 8 eV ε₁ often grazes zero, so the plasmon can be many eV wide, and another zero could have counted. Its energy hasn't been tested against measurement."], "values": {"unscreened_plasma_energy_of_free_electrons_eV": 1.82, "least_unscreened_plasma_energy_over_polarisations_eV": 1.58, "polarisation_of_plasmon_and_onset": "along c", "lowest_plasmon_eV": 16.57, "interband_onset_eV": null, "reflectance_percent": {"450 nm": 55, "550 nm": 53, "633 nm": 51, "650 nm": 52}, "permittivity_at_633_nm": {"ε1": 5.3, "ε2": 21}, "dip_in_reflectance": {"wavelength_nm": 620, "reflectance_percent": 51}, "interband_ε2": {"0.5 eV": 54, "0.75 eV": 52, "1 eV": 38, "1.25 eV": 30, "1.5 eV": 28, "2 eV": 21, "3 eV": 14, "5 eV": 9.8}, "colour_CIELAB": {"L*": 78, "a*": 0, "b*": -2, "C*": 2}, "sunlight_absorbed_by_an_opaque_piece_percent": 44, "daylight_through_a_10_nm_film_percent": 20, "width_of_hyperbolic_range_eV": 0.0, "absorption_of_a_small_sphere_in_water_um2_per_um3": {"400 to 700 nm": 12, "700 to 1350 nm": 4.5}, "mean_interband_ε2_from_800_to_2500_nm": 40}, "structure": {"cell": {"a": 7.62, "c": 4.449}, "sites": [["Ti", "2c", "1/3", "2/3", 0.25], ["Ti", "6h", 0.0117, 0.2317, 0.25], ["Ga", "6h", 0.4585, 0.3818, 0.25]], "relaxed_in": "r²SCAN", "starting_structure": "a calculated one from the Open Quantum Materials Database"}, "ground_state": {"method": "r²SCAN", "program": "dft", "energy_above_hull_meV_per_atom": 130, "magnetic_order": "none"}, "notes_on_the_results": {"notes": ["The free electrons' plasma energy is 1.82 eV (1.6 across c and 2.2 along c). The plasmon is given for light polarised along c, where the crystal conducts best. That polarisation's ε₁ first rises through zero at 0.20 eV, but with an ε₂ of 141 that is too damped to count as a plasmon. The lowest zero that is sharp, or has little loss, is the plasmon at 16.57 eV.", "Up to 8 eV, the mean ε₂ of the transitions between bands has a local peak of 11 at 5.5 eV. For light polarised along c, the ε₂ of the transitions between bands is already over 1 at 0.3 eV, the lowest energy that is looked at, so no onset is given. A clear window, in which it stays under 1 just above the plasmon, is looked for only where the plasmon lies under 5 eV.", "The absorption of a small sphere of it in water has no strong, clear peak between 0.5 and 5 eV, but rises to 45 μm² per μm³ by 5 eV. The sphere's plasmon needs ε₁ near −3.5 and a small ε₂.", "From 4.37 eV to 4.95 eV, ε₁ is negative for one polarisation and positive for another, and that is the widest of several such stretches. But to count as hyperbolic it has to be larger in size than ε₂ in both, and no such range is 0.05 eV wide. Within that stretch it comes nearest at 4.82 eV, where ε is 0.83 + 9.0i across c and −0.83 + 9.3i along c."]}, "run_times": {"this_property": ["r²SCAN single point with independent-particle optics (14 atoms, 360 k-points, 196 bands, k·p interpolation between the k-points): 4.0 min on 4 vCPUs (Intel Xeon)."]}}